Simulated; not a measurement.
{"formula": "ScGeO", "space_group": "P4/nmm", "property": "surface energy and work function", "of": {"face": "(0 0 1)", "terminations": ["Sc, with 2 O at 0.96 Å beneath it as cut", "2 Ge, with Sc at 2.45 Å beneath it as cut"]}, "method": {"name": "r²SCAN on a slab", "program": "dft", "known_error": "In our r²SCAN tests, work functions were 0.2 eV too low on average and up to 0.7 (37 faces of 16 crystals), and five elements' mean surface energies within 21% of measurement; compounds' are untested."}, "notes": ["The surface stress is rough: in our test on one face of a metal, it went from 0.8 to 1.9 N/m with the mesh and the thickness.", "The cut breaks 29.1 Sc–Ge (3.07 Å) bonds per nm², for the two new faces together.", "The slab's two sides differ, so its energy and stress are their means, and any pair of numbers is in the order of the terminations.", "The slab is bare and stoichiometric. A learned potential (PET-OMat) chose its cut and starting positions, from which r²SCAN relaxed it, with its middle held. A reconstruction may have been missed, and no other thickness was tried."], "values": {"mean_surface_energy_J_per_m2": 1.45, "work_function_eV": [4.07, 4.96], "mean_tensile_surface_stress_averaged_over_directions_N_per_m": -0.6, "outer_atoms_move_out_from_slab_middle_A": [{"Sc": -0.17}, {"Ge": 0.08}]}, "structure": {"origin_choice": 2, "cell": {"a": 3.71, "c": 6.811}, "sites": [["Sc", "2c", 0.25, 0.25, 0.3596], ["Ge", "2a", 0.75, 0.25, 0], ["O", "2b", 0.75, 0.25, 0.5]], "relaxed_in": "r²SCAN", "starting_structure": "a calculated one from the Alexandria database", "slab": {"atoms": 12, "thickness_A": 13.6, "surface_cell": {"a": 3.71, "b": 3.71, "gamma": 90.0}}}, "ground_state": {"method": "r²SCAN", "program": "dft", "energy_above_hull_meV_per_atom": 88, "magnetic_order": "none"}, "notes_on_the_results": {"notes": ["Another cut of this face gives 1.06 J/m²."]}, "run_times": {"this_property": ["The learned potential PET-OMat, first guess at the structure, which DFT may not use (6 atoms): 9 s on 4 vCPUs (Intel Xeon).", "The learned potential PET-OMat, screening and relaxations of candidate slabs, 3 runs (at most 112 atoms): from 42 s (1 face) to 1.9 min (13 faces) on 16 vCPUs, summing to 3.5 min.", "r²SCAN relaxation in a fixed cell (30 atoms, 50 k-points, cell with vacuum, 5 steps): 30 s on 16 vCPUs (AMD EPYC).", "r²SCAN single point, 2 runs: 13 s (12 atoms, 1,080 k-points) and 32 s (30 atoms, 105 k-points, cell with vacuum) on 16 vCPUs (AMD EPYC).", "r²SCAN single point, 2 runs: 25 s (12 atoms, 1,200 k-points) and 45 s (6 atoms, 2,100 k-points) on 4 vCPUs (Intel Xeon).", "r²SCAN relaxation in a fixed cell, 4 runs (cell with vacuum): from 23 s (12 atoms, 100 k-points, 5 steps) to 49 s (48 atoms, 30 k-points, 6 steps) on 16 vCPUs, summing to 2.1 min.", "r²SCAN single point, 3 runs: from 24 s (6 atoms, 2,250 k-points) to 55 s (12 atoms, 225 k-points, cell with vacuum) on 4 vCPUs (Intel Xeon), summing to 2.0 min.", "r²SCAN single point, 3 runs (cell with vacuum): from 14 s (24 atoms, 120 k-points) to 2.5 min (48 atoms, 60 k-points) on 16 vCPUs, summing to 3.0 min.", "Together these used 2.9 vCPU-hours.", "These runs were for 5 cuts of its faces together."]}}